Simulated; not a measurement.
{"formula": "Co2O3F", "space_group": "Cmce", "property": "band gap and magnetic moments under pressure", "method": {"name": "r²SCAN+U (U = 2.3 eV on Co), from cells of slightly less and more volume with the shape and atoms relaxed, at 0 K", "program": "dft", "known_error": "In our tests of r²SCAN on nine mostly stiff crystals without moments, the gap's dE/d ln V was on average 1.0 eV from the measured one and its dE/dP 7 meV per GPa, though a soft crystal's error per GPa can be many times that, and those tests say nothing of a magnet's slopes."}, "notes": ["The remaining notes are on the crystal's structure and ground state.", "In our tests on oxides, the gap in r²SCAN with a U missed measured ones by 0.5 eV on average, and was about as often too wide as too narrow.", "r²SCAN+U can choose the wrong magnetic order, or give one to a crystal that really has none."], "caution": "The crystal's structure or ground state is in some doubt; see the notes after the results.", "structure": {"cell": {"a": 6.055, "b": 11.972, "c": 6.461}, "sites": [["Co", "8e", 0.25, 0.1245, 0.25], ["Co", "8f", 0, 0.1256, 0.715], ["O", "8e", 0.25, 0.2707, 0.25], ["O", "8e", 0.25, 0.4784, 0.25], ["O", "8f", 0, 0.1238, 0.4299], ["F", "8f", 0, 0.1255, 0.0304]], "relaxed_in": "r²SCAN+U (U = 2.3 eV on Co)", "starting_structure": "a calculated one from the Materials Project"}, "values": {"gap_slope_with_pressure_meV_per_GPa": -9.8, "gap_slope_with_log_volume_eV": 1.87, "least_direct_gap_slope_with_log_volume_eV": 4.43, "log_moment_slope_with_log_volume": 0.37, "hydrostatic_bulk_modulus_GPa": 191}, "ground_state": {"method": "r²SCAN+U", "program": "dft", "energy_above_hull_meV_per_atom": 179, "band_gap_eV": 0.09, "magnetic_order": "antiferromagnetic", "kind_of_order_is_decided_in_this_method": false}, "notes_on_the_results": {"notes": ["With 1% less and more volume (steps of 0.01 in ln V), and the shape and atoms relaxed, in the same magnetic order, the pressure changes by +1.95 and −1.87 GPa, which is a bulk modulus of 191 GPa. Each 1% of volume changes a by 0.29%, b by 0.29% and c by 0.42%.", "The r²SCAN+U gap changes by −20 meV when squeezed and by +18 meV when stretched, so dE/d ln V is 1.87 eV and dE/dP is −9.8 meV per GPa.", "The least direct gap changes by −46 meV when squeezed and by +43 meV when stretched, so its dE/d ln V is 4.43 eV and its dE/dP is −23.2 meV per GPa.", "The integral of the spin density's size, which is 1.02 μB per atom, changes by −0.37% when squeezed and by +0.36% when stretched, so d ln m/d ln V is 0.37.", "The remaining notes are on the crystal's structure and ground state.", "Another structure of this formula, one from the Materials Project in space group C2/m, lies 9 meV per atom below the crystal."]}, "run_times": {"this_property": ["r²SCAN+U relaxation in a fixed cell, 8 runs (24 atoms, 180 k-points, spin-polarised): from 53 s (3 steps) to 2.5 min (5 steps) on 16 vCPUs (Intel Xeon), summing to 12 min.", "r²SCAN+U single point with band energies, 3 runs (24 atoms, 180 k-points, spin-polarised): from 85 s (bands at 123 k-points) to 2.6 min (bands at 187 k-points) on 16 vCPUs (Intel Xeon), summing to 5.7 min.", "Together these used 4.8 vCPU-hours."]}}